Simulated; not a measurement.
{"step": "SiHCl3* → SiHCl2* + Cl*", "face": "Mo(111)", "about": "Part of a network of reactions for the thermal atomic layer deposition of Mo on itself. The slab was cut from the crystal at rev-vdW-DF2's lattice (a = 3.149 Å), and is 9.7 Å thick, with its lowest 50% of atoms held. In rev-vdW-DF2 its surface energy is 8% above that of the lowest face that was tried, (110). In rev-vdW-DF2's tests of this slab with Cl, CO and an adatom, a finer k-mesh than the energies' moved an energy of adsorption by up to 0.03 eV (1.5%), a wider cell (where the site was the same) by 0.010 eV (0.6%), and more held layers by 0.06 eV (3.7%), where the percentages are of those energies' mean size.", "method": "Plane-wave PAW DFT in our DFT code. rev-vdW-DF2 made the structures and vibrations, from starts that learned potentials proposed, and r²SCAN+rVV10, optB88-vdW and RPBE are single points on those structures. optB88-vdW is close kin to rev-vdW-DF2, so their agreement shows little, and RPBE has no dispersion, so it binds large fragments too weakly. A star marks what is adsorbed. Each fragment is alone in its cell on a clean face, where a film that grows is crowded and rough. Energies are electronic, with no zero-point energy unless they say so. The slab is Mo84, with its lowest 42 atoms held, in a cell of 1.20 nm² by 27.5 Å, with a dipole correction. Its k-mesh is 2×2 shifted for structures and 3×3 shifted for energies, which are extrapolated from a Gaussian smearing of 0.2 eV. Each energy had a search for lower electronic states. rev-vdW-DF2's also tested for a magnet, and the other methods have spin only where it found one. Wavenumbers are with the slab held still, so by the reduced mass the stretch of a bond to one of its atoms is too low, by up to about half where that atom is much the lighter. Reactants and products are each at their lowest found, and apart, from runs that aren't among those timed here. For a metal complex that any cycle doses, a whole silane, H2, O2, O3 and N2O, that is only among the forms in which it lands from the gas. Free molecules and solids were relaxed in rev-vdW-DF2 too, in cells and meshes of their own, and each method has one cutoff for them and the slab. Atoms count as bonded within 1.22 times the sum of their covalent radii plus 0.1 Å, and hollows of different stacking aren't told apart.", "search": "The learned potential PET-MAD began 18 scans and 40 guesses with the bonds half made, and refined the lowest, which it also tried at 24 other places. Another learned potential climbed from 32 copies of the lowest tops. DFT tried 2 of the lowest paths, and a lower one may exist. Moves between sites and conformers are taken to be faster than the step. One calculator jumped between all these structures, which is the likely cause of any warning on its trajectory's energy.", "known_errors": ["Against 15 barriers of small molecules on Ru, Rh, Ir and NiAl, derived from measurements (three are those of functionals that match molecular beams, one of them RPBE), the mean absolute error was 0.41 eV (46% of the mean size) in rev-vdW-DF2, 0.50 (55%) in r²SCAN+rVV10, 0.35 (39%) in optB88-vdW and 0.16 (18%) in RPBE. On average rev-vdW-DF2 put the 7 from the gas 0.56 eV (77%) too low, the 5 splittings on the surface 0.29 eV (31%) too low and the 3 recombinations 0.28 eV (22%) too high. In rev-vdW-DF2, 29 differences between them of over 0.2 eV (0.87 on average) were 58% off, and 86% had the right sign. So rev-vdW-DF2 missed our pass mark (0.2 eV and 25%, with differences under 50% off and 85% right in sign). RPBE met it. Trends between faces are barely tested. No measured case had a halogen, a precursor or a large ligand, or was on Mo or a silicide.", "A random 162 steps were searched again on PET-MAD alone, about three times as hard and from another seed. In rev-vdW-DF2 its top was over 0.1 eV lower (about 14% of a typical barrier) in 24, and that much higher in 11. Only 10 of the lower ones were converged saddles that lead to the products, and those were at most 0.5 eV lower.", "As a test of the program alone, VASP made r²SCAN+rVV10 single points on the same structures for 1099 steps of smaller fragments without spin. Its barriers differed from our DFT code's by a mean 0.004 eV (0.6% of their mean size), and by at most 0.03."], "outcome": "The top is a saddle that was converged on DFT's forces, with a negative curvature along its mode. DFT relaxations from its two sides gave the structures before and after it. Those could stop at 0.05 eV/Å, so either may be a shelf and no true minimum. The saddle's mode hardly changes the reacting Si–Cl distance, so it's mainly another motion, such as a turn, a slide or an approach to the slab.", "top_above_the_reactants_eV": {"rev-vdW-DF2": 0.2, "r²SCAN+rVV10": 0.19, "optB88-vdW": 0.18, "RPBE": 0.3, "range": "0.12 eV, 55% of their mean size (0.02 eV without RPBE)"}, "top_above_the_free_molecule_eV": {"rev-vdW-DF2": -0.52, "r²SCAN+rVV10": -0.64, "optB88-vdW": -0.59, "RPBE": 0.49, "range": "1.13 eV, 202% of their mean size (0.12 eV without RPBE)", "signs": "differ, but only by RPBE's"}, "reaction_energy_eV": {"rev-vdW-DF2": -2.89, "r²SCAN+rVV10": -3.17, "optB88-vdW": -2.82, "RPBE": -2.65, "range": "0.52 eV, 18% of their mean size (0.35 eV without RPBE)", "signs": "agree"}, "rates": {"about": "By transition-state theory, at kT/h over the highest in free energy of the top and the two sides, with no tunnelling, diffusion or count of equivalent paths. Where two fragments meet, a constant is per site, and is to be multiplied by both coverages. The adsorbate's atoms vibrate harmonically on a rigid slab, with imaginary modes and those under 50 cm⁻¹ raised to that, which understates the entropy of what is loosely bound.", "°C": [200, 300, 400], "forward": {"rev-vdW-DF2_zero_point_change_to_the_top_eV": 0.02, "rev-vdW-DF2_prefactor_over_the_top_at_300_°C_per_s": "2.8e+12", "log10_rate_constant_per_s": {"rev-vdW-DF2": [10.1, 10.5, 10.8], "r²SCAN+rVV10": [10.2, 10.6, 10.9], "optB88-vdW": [10.3, 10.7, 10.9], "RPBE": [9.0, 9.6, 10.0], "range": [1.3, 1.1, 0.9], "range_without_RPBE": [0.2, 0.2, 0.1]}}, "backward": {"rev-vdW-DF2_zero_point_change_to_the_top_eV": 0.03, "rev-vdW-DF2_prefactor_over_the_top_at_300_°C_per_s": "8.1e+12", "log10_rate_constant_per_s": {"rev-vdW-DF2": [-20.3, -14.5, -10.4], "r²SCAN+rVV10": [-23.3, -16.9, -12.5], "optB88-vdW": [-19.5, -13.8, -9.8], "RPBE": [-18.9, -13.3, -9.4], "range": [4.4, 3.6, 3.1], "range_without_RPBE": [3.8, 3.1, 2.7]}}, "from_the_gas": {"about": "Of an ideal gas that is trapped at every collision, and then either leaves or takes this step, on 15 sites a nm².", "collisions_per_site_and_s_at_10_Pa": [6900.0, 6300.0, 5800.0], "log10_chance_per_collision": {"rev-vdW-DF2": [0.0, -0.1, -0.2], "r²SCAN+rVV10": [0.0, 0.0, 0.0], "optB88-vdW": [0.0, 0.0, -0.1], "RPBE": [-9.1, -8.0, -7.2], "range": [9.1, 8.0, 7.2], "range_without_RPBE": [0.0, 0.1, 0.2]}}}, "in_rev-vdW-DF2": {"apart": {"SiHCl3*": "Cl to 1 Mo (×2)", "Cl*": "Cl to 3 Mo", "SiHCl2*": "Cl to 1 Mo (×2); Si to 4 Mo; H to 1 Mo"}, "along_the_path": {"before": {"eV_against_the_top_on_the_structures_mesh": -0.07, "parting_Si2–Cl5_Å": 2.07, "bonded": "Cl to 1 Mo (×3)"}, "top": {"eV_against_the_top_on_the_structures_mesh": 0.0, "parting_Si2–Cl5_Å": 2.1, "bonded": "Cl to 1 Mo (×3)"}, "after": {"eV_against_the_top_on_the_structures_mesh": -2.64, "parting_Si2–Cl5_Å": 3.62, "bonded": "Cl to 1 Mo (×3); Si to 3 Mo"}}, "at_the_top": {"bonds_to_the_slab_Å": {"Cl1–Mo(s)": [2.73], "Cl4–Mo(s)": [2.73], "Cl5–Mo(s)": [2.73]}, "own_bonds_Å": {"Cl1–Si2": 2.1, "Si2–H3": 1.48, "Si2–Cl4": 2.1, "Si2–Cl5": 2.1}, "bader_charge_e": -0.25, "bader_charges_e": {"Cl1": -0.75, "Si2": 2.62, "H3": -0.61, "Cl4": -0.75, "Cl5": -0.75}, "work_function_eV": {"clean": 4.27, "with_it": 3.72}, "d_band_centre_of_the_bonded_atoms_when_clean_eV": -0.09, "largest_move_of_a_slab_atom_Å": 0.03, "wavenumbers_cm-1": "192i 18 18 21 96 97 109 115 116 306 490 491 756 758 2185", "structure_Å": "Cl1 0.00 0.00 2.67; Si2 -0.29 2.03 3.12; H3 -0.28 2.02 4.60; Cl4 -2.19 2.79 2.68; Cl5 1.32 3.30 2.67; Mo(s) 0.59 -0.39 0.03; Mo(s) -2.78 2.54 0.03; Mo(s) 1.44 4.00 0.03"}}, "notes": ["SiHCl3* is taken as it lands from the gas, with no full bond from its Si to the slab. A form with one may be much lower, and may be the one in which it lands on another face.", "In RPBE the reactant lies above the free molecule at this structure, so that method's rates here mean little."], "doubts": ["Some of these results are doubtful; see the notes after them."], "notes_on_the_results": {"doubts": ["On PET-MAD the molecule broke as it landed in 76 of 112 tries, so it probably also has a faster way to split than this one."]}, "run_times": ["a search for a fragment's poses with the learned potential PET-MAD (89 atoms): 613 s on 16 vCPUs (AMD EPYC).", "a search for a step's saddles with the learned potential PET-MAD (89 atoms): 1,569 s on 16 vCPUs (AMD EPYC).", "rev-vdW-DF2 search for a saddle and its ends in our DFT code, with the learned potential PET-MAD choosing the steps, 2 runs (89 atoms): 718 to 843 s each on 16 vCPUs (AMD EPYC).", "rev-vdW-DF2 relaxation of a slab in our DFT code (84 atoms): 71 s on 16 vCPUs (Intel Xeon).", "rev-vdW-DF2 single point on a slab in our DFT code, with a search for lower electronic states, 3 runs (84 to 89 atoms): 73 to 1,667 s each on 16 vCPUs (AMD EPYC, Intel Xeon).", "r²SCAN+rVV10 single point on a slab in our DFT code, with a search for lower electronic states, 2 runs (84 to 89 atoms): 220 to 333 s each on 16 vCPUs (AMD EPYC).", "optB88-vdW single point on a slab in our DFT code, with a search for lower electronic states, 2 runs (84 to 89 atoms): 70 to 73 s each on 16 vCPUs (AMD EPYC).", "RPBE single point on a slab in our DFT code, with a search for lower electronic states, 2 runs (84 to 89 atoms): 80 to 85 s each on 16 vCPUs (AMD EPYC).", "searches for saddles and their ends with a learned potential, and not DFT (89 atoms): 19 s on one shared H100.", "rev-vdW-DF2 force constants of an adsorbate by finite differences in our DFT code (89 atoms): 939 s on 16 vCPUs (Intel Xeon)."]}